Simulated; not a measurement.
{"formula": "SmBO3", "space_group": "P-1", "property": "Pockels effect", "method": {"name": "the symmetry of the structure as r²SCAN relaxed it, within 0.03 Å", "program": "our DFT code", "known_error": "It is exact for that structure, but the relaxation can lose a weak distortion, and can't find one that the starting structure's symmetry forbids."}, "notes": ["The remaining notes are on the crystal's structure and ground state.", "A measured crystal that otherwise matches it is reported with a distortion to a lower symmetry, which the calculated one lacks.", "A real form can lie above another if it is made at high pressure or temperature. DFT can also misrank two forms, as r²SCAN puts rutile above anatase, and hcp Co above bcc.", "Sm is calculated as trivalent, with its 4f electrons held in the core, so their moment and levels are left out. Its PAW file is pslibrary's, regenerated with an added f projector that was set by agreement with VASP.", "The gap in r²SCAN is usually too narrow, but the 4f levels that are left out, above all Pr's and Tb's, can really lie inside a wide gap, and make the real one narrower still."], "caution": "The crystal's structure or ground state is in some doubt; see the notes after the results.", "values": {"largest_r_pm_per_V": 0.0, "largest_n3r_pm_per_V": 0.0, "largest_n3r_over_the_permittivity_along_the_field_pm_per_V": 0.0}, "structure": {"cell": {"a": 6.234, "b": 6.488, "c": 6.492, "alpha": 93.09, "beta": 107.91, "gamma": 107.44}, "sites": [["Sm", "2i", 0.0589, 0.3455, 0.271], ["Sm", "2i", 0.4377, 0.2178, 0.8133], ["B", "2i", 0.0228, 0.7861, 0.2405], ["B", "2i", 0.4905, 0.2712, 0.2763], ["O", "2i", 0.0305, 0.0262, 0.7706], ["O", "2i", 0.0891, 0.3636, 0.6464], ["O", "2i", 0.1499, 0.7169, 0.1282], ["O", "2i", 0.3752, 0.3845, 0.1279], ["O", "2i", 0.3781, 0.8343, 0.7971], ["O", "2i", 0.4539, 0.2661, 0.4707]], "relaxed_in": "r²SCAN", "starting_structure": "a measured one from the Crystallography Open Database"}, "ground_state": {"method": "r²SCAN", "program": "our DFT code", "energy_above_hull_meV_per_atom": 10, "magnetic_order_without_4f_moments": "none"}, "notes_on_the_results": {"notes": ["It is zero, since the crystal has an inversion centre.", "The remaining notes are on the crystal's structure and ground state.", "The crystal's relaxation began in space group P1 with 20 atoms in the primitive cell, and ended within 0.03 Å of the higher symmetry of space group P-1.", "The crystal lies 10 meV per atom above another structure of this formula, one built by analogy with a form of GdBO₃, in space group C2/c."]}}